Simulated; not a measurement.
{"formula": "PbUF6", "space_group": "Fm-3m", "property": "effective masses", "method": {"name": "r²SCAN+U without spin–orbit coupling or phonons, as the bare bands' conductivity masses, averaged over each edge's carriers at 300 K", "program": "The DFT code and BoltzTraP2 26.3.1"}, "notes": ["The distance to the next band is the least at one k-point, among the states within 0.1 eV of the edge.", "The masses are averaged over magnetic domains.", "A density-of-states mass is that of one band with both spins which would hold as many carriers.", "The moments are held in their order, which a real crystal may have lost at 300 K. Another order, even of nearly the same energy, can halve or double a heavy mass.", "Values are capped at 50 mₑ. A heavier mass is only rough, and the interpolation's noise can make it far too light.", "These masses can depend strongly on the U, and with the same U two codes differed by a quarter in one of our tests. Real carriers in such a crystal may hop as small polarons, which are left out.", "In reality an actinide's 5f bands are much changed by spin–orbit coupling and by correlation, which are left out, so the figures for any edge that is made of them are only a rough guide.", "The remaining notes are on the crystal's structure and ground state.", "The ground state's moments on uranium are the spins alone, without the orbital moments that spin–orbit coupling brings. The real moments on uranium, and their order, may be quite different, or they may vanish.", "An order of f orbitals can distort a crystal far more here than it really does.", "In our tests on UO₂, CeO₂ and CeF₃, the gap in r²SCAN+U was about 1 to 3 eV too narrow (against the measured gaps in Chen and Kaltsoyannis, J. Phys. Chem. C 126, 11426, 2022; Lukens et al., Chemical Science, 2023; and Itoh et al., Journal of Luminescence, 2009).", "With spin–orbit coupling a gap in r²SCAN+U is usually too narrow, so it needn't be nearer the real one than the gap without.", "r²SCAN+U can choose the wrong magnetic order, or give one to a crystal that really has none."], "caution": "Some of these results are doubtful; see the notes after them.", "structure": {"cell": {"a": 9.288}, "sites": [["Pb", "4a", 0, 0, 0], ["U", "4b", 0.5, 0.5, 0.5], ["F", "24e", 0.2643, 0, 0]], "relaxed_in": "r²SCAN+U (U = 1 eV on uranium)", "starting_structure": "a calculated one, made by putting other elements into a structure from the Materials Project or the Crystallography Open Database and relaxing it with the learned potential PET-OMat"}, "values": {"electron_mass_mₑ": 6.6, "electron_density_of_states_mass_mₑ": 11, "effective_density_of_conduction_states_at_300_K_per_cm3": 9.4e+20, "conduction_bottom_at": "X", "distance_to_the_next_conduction_band_of_its_spin_eV": 0.0, "distance_to_the_conduction_bottom_of_the_other_spin_eV": 0.7, "hole_mass_mₑ": "over 50", "hole_density_of_states_mass_mₑ": 23, "effective_density_of_valence_states_at_300_K_per_cm3": 2.8e+21, "valence_top_at": "L", "distance_to_the_next_valence_band_of_its_spin_eV": 0.16, "distance_to_the_valence_top_of_the_other_spin_eV": 2.33}, "ground_state": {"method": "r²SCAN+U", "program": "dft", "energy_above_hull_meV_per_atom": 99, "magnetic_order": "ferromagnetic", "kind_of_order_is_decided_in_this_method": false}, "notes_on_the_results": {"notes": ["Two bands of one spin meet at the conduction bottom, to within 5 meV.", "Holes, whose edge lies at L: 600 mₑ in all directions. Their density-of-states mass, that of one band with both spins which would hold as many carriers as all their valleys do, is 23.0 mₑ. At the edge's own wavevector, the next band of its spin lies 0.16 eV lower. Among the states within 0.1 eV of the edge, that vertical distance is no smaller. The other spin's edge lies about 2.33 eV lower.", "The gap of these bands, 2.13 eV, is well under HSE06's, 3.59, so their edges may be other states than the real ones, or have other shapes.", "The remaining notes are on the crystal's structure and ground state.", "The crystal lies 99 meV per atom above another structure of this formula, one built by analogy with a form of PbZrF₆, in space group Cmme.", "The magnetic order is undecided, since the lowest states are too close to rank with confidence.", "The gap depends on the order: in r²SCAN+U and on the same k-points, another state, with opposed spins and no net moment, has a gap that is 0.08 eV wider.", "An order of the f orbitals strains the crystal by up to 2.1% and shifts atoms by up to 0.01 Å, which is averaged out in the structure that is given."], "on_the_method": {"known_error": "We have no test on magnets or on bands as narrow as its electrons' and holes', whose masses depend strongly on the functional and the U, and whose real carriers often hop as small polarons."}}, "run_times": {"this_property": ["r²SCAN+U single point with band energies, 4 runs (8 atoms, 6×6×6 k-mesh, spin-polarised): from 9 s (bands at 40 k-points) to 36 s (bands at 320 k-points) on 16 vCPUs, summing to 1.7 min.", "BoltzTraP2, band interpolation and Boltzmann transport (8 atoms, 6 bands, 209 irreducible k-points): 4 s on 4 vCPUs (AMD EPYC).", "Together these used 27 vCPU-minutes."]}}